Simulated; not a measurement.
{"formula": "CsCuZrSeS2", "space_group": "Cmcm", "property": "electric field gradients and quadrupole couplings", "method": {"name": "r²SCAN+rVV10", "program": "dft", "known_error": "In our tests on 74 crystals, 83 quadrupole couplings of various elements lay typically 10% from the measured ones, and within 25% four times in five, though small ones can be far off."}, "notes": ["The gradients are for atoms at rest. Vzz is the tensor's principal value of largest size. A coupling is the size of eQVzz/h, for the isotope's tabulated quadrupole moment Q (Stone, IAEA, INDC(NDS)-0833, 2021).", "The remaining notes are on the crystal's structure and ground state.", "r²SCAN+rVV10 puts Cu's and Ag's filled d levels too high, so such a compound's gap is typically 0.6 to 1.1 eV too narrow, and can close."], "caution": "Some of these results are doubtful; see the notes after them.", "structure": {"cell": {"a": 3.8, "b": 15.646, "c": 10.04}, "sites": [["Cs", "4c", 0, 0.248, 0.25], ["Cu", "4c", 0, 0.5338, 0.25], ["Zr", "4a", 0, 0, 0], ["Se", "4c", 0, 0.9359, 0.25], ["S", "8f", 0, 0.3922, 0.5552]], "relaxed_in": "r²SCAN+rVV10", "starting_structure": "a calculated one from the Open Quantum Materials Database"}, "values": {"sites": {"Cs": {"Vzz_1e21_V_per_m2": -8.5, "asymmetry": 0.87, "isotope": "133Cs", "quadrupole_coupling_size_MHz": 0.705, "highest_NQR_line_MHz": 0.139}, "Cu": {"Vzz_1e21_V_per_m2": 0.41, "asymmetry": 0.86, "Vzz_axis": "along a", "isotope": "63Cu", "quadrupole_coupling_size_MHz": 2.15, "highest_NQR_line_MHz": 1.2}, "Zr": {"Vzz_1e21_V_per_m2": 3.24, "asymmetry": 0.25, "isotope": "91Zr", "quadrupole_coupling_size_MHz": 13.8, "highest_NQR_line_MHz": 4.09}, "Se": {"Vzz_1e21_V_per_m2": 2.32, "asymmetry": 0.58}, "S": {"Vzz_1e21_V_per_m2": 3.25, "asymmetry": 0.47, "isotope": "33S", "quadrupole_coupling_size_MHz": 5.45, "highest_NQR_line_MHz": 2.83}}}, "ground_state": {"method": "r²SCAN+rVV10", "program": "dft", "energy_above_hull_meV_per_atom": 15, "magnetic_order": "none"}, "notes_on_the_results": {"notes": ["By Löwdin's projections, Cu's d orbitals hold 9.72 electrons, and dxy + dx²−y² − (dxz + dyz)/2 − dz² is −0.05, with z along the axis of Vzz. These counts move charge from anions to cations, so they compare only between sites with like neighbours, and to about 0.03 electron. A positive imbalance makes Vzz more positive, but uneven p orbitals, which aren't counted, often outweigh it.", "Where the asymmetry is near 1, Vzz's sign and axis say little."]}, "run_times": {"this_property": ["r²SCAN+rVV10 single point with electric field gradients (12 atoms, 144 k-points): 39 s on 4 vCPUs (Intel Xeon).", "r²SCAN+rVV10 single point (12 atoms, 144 k-points): 44 s on 4 vCPUs (Intel Xeon).", "Together these used 5.5 vCPU-minutes."]}}